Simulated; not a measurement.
{"series": "Oxygen vacancies in amorphous In–Zn oxide (In:Zn = 5:1)", "what_changes": "the site, named by the metals about the O that was taken out", "about": "These values are gathered from the members' own records, and the series may have further members that aren't given here. A pair of members is compared in the methods that have both. The methods disagree on it if two put it in opposite orders, each by more than any stated margin, and it's otherwise too close to tell if one is within that margin. Signs are counted likewise. A percentage is null where the mean size is within the margin. Agreement between methods doesn't show that they're right.", "quantities": [{"quantity": "the level (+2/0) from the conduction edge, in eV"}, {"quantity": "the level (+2/0) from the conduction edge once each charge has made the most downhill of its lowest few hops, if any, in eV"}, {"quantity": "the level (+2/0) from the conduction edge with both charges at the chosen site, before any settling elsewhere, in eV"}, {"quantity": "the formation energy at charge +2, in eV"}, {"quantity": "the formation energy at charge 0, in eV"}, {"quantity": "the barrier of the lowest hop found at charge +2 (the vacancy moves), in eV", "methods_and_checks": ["Plane-wave PAW DFT, in periodic amorphous cells of about 72 metal atoms that a learned potential quenched and r²SCAN relaxed. r²SCAN found the structures, and the hybrids are single points there. DD-PBE0 has 1/ε∞ of exact exchange, and HISS is a double range-separated hybrid. \"HSE06, relaxed\" is no single point, but has each structure converged again in HSE06. At each charge DFT relaxed starting structures about the site, and for a full shell that stayed there a learned potential proposed more. The lowest form at the site was taken, which needn't be the lowest in the cell. Where hops were searched, it then settled, step by step, into any lower minimum that it reaches with its electrons kept, either over less than 0.2 eV or, if that minimum is no hop away, by a way no higher than its lowest hop. Values are for the settled form unless they say otherwise. A vacancy lies at that O site of the perfect film which is left over when all O are matched to those by the least movement, so it can move while trapped electrons stay on some of the same metals. An ionised one often settles at another site, and its main level then includes that move. Annealing, which wasn't done, would let an ionised one find lower sites and the glass close up further about it, and so raise its levels. A hop moves an O or H by over 1.5 Å to another site, or changes what an H is bonded to. It keeps any trapped electrons at every minimum and saddle on its way, and in r²SCAN has a barrier back of at least 0.15 eV. Its barrier is r²SCAN's highest saddle over the start, with no zero-point energy or correction for images. Where it has several, those within 0.1 eV of that one were tested too, and some lower ones, as where its prefactor is large. Its rate adds the waiting time over any of them that lengthens the wait by a quarter or more in some method. An untested one may still be the slowest. A rate is along that one way, and counts no time in any minimum but the start. A hop's end may fall further. A single hop may be undone, so these aren't the activation energies of diffusion. A hop is a site's lowest of its sort in r²SCAN, even where the defect would sooner ionise. A site has no value where none of that sort was converged, and may have none where its search suggests a lower one, so those that have one needn't be typical. Nor has it one in a method in which the hop is shallow, with a filled level at its start or a counted saddle over the conduction edge or within 0.3 eV of it. Against the RPA at the same structures, 36 barriers of defects with H were on average 12% lower in r²SCAN, and 7 to 8% in HSE06 and DD-PBE0, while HISS's scattered by 12%. For 24 of bare vacancies, the root mean square difference was 5% in HSE06 and DD-PBE0, 10% in r²SCAN and 14% in HISS. Converged again in cells eight times as large, in r²SCAN at the lower cutoff, 61 barriers moved by 0.10 eV (root mean square; 12% of their mean), and most where the defect rearranges the film widely. Nine more had saddles whose filled level lay over r²SCAN's conduction edge or within 0.3 eV of it, and at least four of those ionised. Even with their electrons kept at the defect, the nine fell by 25% on average (17% in HSE06 at those structures), and two by over 75%. We found no measured barrier or rate that is known to be this defect's, so these values are unchecked. Models of films' anneals and transistors' drift that were built on like calculations have missed their tests against measurements."], "members": [{"member": "cell 1, site 108 (In4)", "note": "Its own metals are In3. Its defect led to a lower form of the cell.", "r²SCAN": 0.32, "HSE06": 0.38, "DD-PBE0": 0.38, "HISS": 0.47, "HSE06, relaxed": 0.37}, {"member": "cell 1, site 137 (In3)", "r²SCAN": 0.43, "HSE06": 0.5, "DD-PBE0": 0.5, "HISS": 0.6, "HSE06, relaxed": 0.52}, {"member": "cell 1, site 140 (In3Zn)", "HSE06": 0.27, "DD-PBE0": 0.27, "HISS": 0.27}, {"member": "cell 1, site 151 (In4Zn)", "r²SCAN": 0.29, "HSE06": 0.24, "DD-PBE0": 0.25, "HISS": 0.15, "HSE06, relaxed": 0.24}, {"member": "cell 2, site 81 (In4)", "note": "Its defect led to a lower form of the cell.", "r²SCAN": 0.81, "HSE06": 0.72, "DD-PBE0": 0.73, "HISS": 0.58}, {"member": "cell 2, site 84 (In4)", "note": "Its own metals are In2Zn.", "r²SCAN": 0.56, "HSE06": 0.63, "DD-PBE0": 0.63, "HISS": 0.66}, {"member": "cell 2, site 88 (InZn2)", "r²SCAN": 0.41, "HSE06": 0.53, "DD-PBE0": 0.53, "HISS": 0.72, "HSE06, relaxed": 0.51}, {"member": "cell 3, site 108 (In3)", "note": "Its own metals are In4.", "r²SCAN": 0.25, "HSE06": 0.32, "DD-PBE0": 0.32, "HISS": 0.39, "HSE06, relaxed": 0.32}, {"member": "cell 3, site 164 (In2Zn)", "HSE06": 0.54, "DD-PBE0": 0.53, "HISS": 0.69}, {"member": "cell 3, site 94 (In4)", "r²SCAN": 0.27, "HSE06": 0.3, "DD-PBE0": 0.3, "HISS": 0.32, "HSE06, relaxed": 0.3}, {"member": "cell 4, site 123 (In4)", "note": "Its own metals are In3Zn.", "r²SCAN": 0.53, "HSE06": 0.58, "DD-PBE0": 0.58, "HISS": 0.63}, {"member": "cell 4, site 150 (In3)", "r²SCAN": 0.42, "HSE06": 0.29, "DD-PBE0": 0.3, "HISS": 0.22}, {"member": "cell 4, site 76 (In3)", "r²SCAN": 0.41, "HSE06": 0.46, "DD-PBE0": 0.46, "HISS": 0.54, "HSE06, relaxed": 0.47}, {"member": "cell 4, site 96 (In4)", "r²SCAN": 0.64, "HSE06": 0.75, "HISS": 0.89, "HSE06, relaxed": 0.76}, {"member": "cell 5, site 113 (In3)", "note": "Its own metals are In2Zn. Its defect led to a lower form of the cell.", "r²SCAN": 0.68, "HSE06": 0.75, "DD-PBE0": 0.75, "HISS": 0.91, "HSE06, relaxed": 0.77}, {"member": "cell 5, site 143 (In2Zn2)", "r²SCAN": 0.36, "HSE06": 0.3}, {"member": "cell 5, site 153 (In3)", "r²SCAN": 0.6, "HSE06": 0.7, "DD-PBE0": 0.7, "HISS": 0.89, "HSE06, relaxed": 0.7}, {"member": "cell 5, site 156 (In3)", "note": "Its own metals are In3Zn.", "r²SCAN": 0.67, "HSE06": 0.71, "DD-PBE0": 0.71, "HISS": 0.81, "HSE06, relaxed": 0.7}, {"member": "cell 6, site 100 (In2Zn)", "r²SCAN": 0.54, "HSE06": 0.6, "DD-PBE0": 0.59, "HISS": 0.64}, {"member": "cell 6, site 101 (In3)", "r²SCAN": 0.54, "HSE06": 0.58, "DD-PBE0": 0.58}, {"member": "cell 6, site 133 (In3Zn)", "note": "Its own metals are In4.", "r²SCAN": 0.7, "DD-PBE0": 0.83, "HISS": 0.97, "HSE06, relaxed": 0.83}, {"member": "cell 6, site 158 (InZn2)", "r²SCAN": 0.43, "HSE06": 0.49, "DD-PBE0": 0.49, "HISS": 0.58, "HSE06, relaxed": 0.47}, {"member": "cell 7, site 101 (In3)", "note": "Its own metals are In4. Its defect led to a lower form of the cell.", "r²SCAN": 0.42, "HSE06": 0.29, "DD-PBE0": 0.29, "HISS": 0.09, "HSE06, relaxed": 0.3}, {"member": "cell 7, site 123 (In3)", "note": "Its defect led to a lower form of the cell.", "HSE06": 0.22, "DD-PBE0": 0.22, "HSE06, relaxed": 0.22}, {"member": "cell 7, site 89 (In4)", "r²SCAN": 0.77, "DD-PBE0": 0.63, "HISS": 0.49, "HSE06, relaxed": 0.61}]}, {"quantity": "the barrier of the lowest hop found at charge 0 (the vacancy moves), in eV", "methods_and_checks": ["Plane-wave PAW DFT, in periodic amorphous cells of about 72 metal atoms that a learned potential quenched and r²SCAN relaxed. r²SCAN found the structures, and the hybrids are single points there. DD-PBE0 has 1/ε∞ of exact exchange, and HISS is a double range-separated hybrid. \"HSE06, relaxed\" is no single point, but has each structure converged again in HSE06. At each charge DFT relaxed starting structures about the site, and for a full shell that stayed there a learned potential proposed more. The lowest form at the site was taken, which needn't be the lowest in the cell. Where hops were searched, it then settled, step by step, into any lower minimum that it reaches with its electrons kept, either over less than 0.2 eV or, if that minimum is no hop away, by a way no higher than its lowest hop. Values are for the settled form unless they say otherwise. A vacancy lies at that O site of the perfect film which is left over when all O are matched to those by the least movement, so it can move while trapped electrons stay on some of the same metals. An ionised one often settles at another site, and its main level then includes that move. Annealing, which wasn't done, would let an ionised one find lower sites and the glass close up further about it, and so raise its levels. A hop moves an O or H by over 1.5 Å to another site, or changes what an H is bonded to. It keeps any trapped electrons at every minimum and saddle on its way, and in r²SCAN has a barrier back of at least 0.15 eV. Its barrier is r²SCAN's highest saddle over the start, with no zero-point energy or correction for images. Where it has several, those within 0.1 eV of that one were tested too, and some lower ones, as where its prefactor is large. Its rate adds the waiting time over any of them that lengthens the wait by a quarter or more in some method. An untested one may still be the slowest. A rate is along that one way, and counts no time in any minimum but the start. A hop's end may fall further. A single hop may be undone, so these aren't the activation energies of diffusion. A hop is a site's lowest of its sort in r²SCAN, even where the defect would sooner ionise. A site has no value where none of that sort was converged, and may have none where its search suggests a lower one, so those that have one needn't be typical. Nor has it one in a method in which the hop is shallow, with a filled level at its start or a counted saddle over the conduction edge or within 0.3 eV of it. Against the RPA at the same structures, 36 barriers of defects with H were on average 12% lower in r²SCAN, and 7 to 8% in HSE06 and DD-PBE0, while HISS's scattered by 12%. For 24 of bare vacancies, the root mean square difference was 5% in HSE06 and DD-PBE0, 10% in r²SCAN and 14% in HISS. Converged again in cells eight times as large, in r²SCAN at the lower cutoff, 61 barriers moved by 0.10 eV (root mean square; 12% of their mean), and most where the defect rearranges the film widely. Nine more had saddles whose filled level lay over r²SCAN's conduction edge or within 0.3 eV of it, and at least four of those ionised. Even with their electrons kept at the defect, the nine fell by 25% on average (17% in HSE06 at those structures), and two by over 75%. We found no measured barrier or rate that is known to be this defect's, so these values are unchecked. Models of films' anneals and transistors' drift that were built on like calculations have missed their tests against measurements."], "members": [{"member": "cell 2, site 136 (In4)", "note": "In r²SCAN it would probably ionise first.", "DD-PBE0": 1.72}, {"member": "cell 2, site 88 (InZn2)", "note": "In r²SCAN it would probably ionise first.", "DD-PBE0": 2.04}, {"member": "cell 7, site 101 (In3)", "note": "Its defect led to a lower form of the cell. In r²SCAN it would probably ionise first.", "DD-PBE0": 2.0}]}]}